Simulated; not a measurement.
{"formula": "Sr2Ni", "space_group": "C2/m", "property": "electric field gradients and quadrupole couplings", "method": {"name": "r²SCAN+rVV10", "program": "our DFT code", "known_error": "In our tests on 74 crystals, none a known magnet or with a U, 83 quadrupole couplings lay typically 10% from the measured ones, but small ones can be far off, and in four salts with nearly degenerate d orbitals Fe's Mössbauer splittings were mostly 1.6 to 3 times too large."}, "notes": ["The gradients are for atoms at rest. Vzz is the tensor's principal value of largest size. A coupling is the size of eQVzz/h, for the isotope's tabulated quadrupole moment Q (Stone, IAEA, INDC(NDS)-0833, 2021). A site's number counts its element's sites in the structure's order.", "The gradient at Ni is less sure than the known error says. In our repeats of gradients over 0.3 × 10²¹ V/m² that passed our other checks, our DFT code's and VASP's sizes differed by over a quarter at 17 of 48 sites of Ni and 12 of 44 of Ir, against 4% of all others.", "The gradients are those of the magnetic state, whose order, uneven filling of the orbitals or slight distortion can give a site a gradient or an asymmetry that the structure's symmetry forbids. Where it makes a site's atoms differ, the largest is given. An NQR line leaves out the hyperfine field of that order, which would split it."], "caution": "Some of these results are doubtful; see the notes after them.", "structure": {"cell": {"a": 15.787, "b": 4.163, "c": 6.798, "beta": 100.64}, "sites": [["Sr", "4i", 0.0915, 0, 0.2872], ["Sr", "4i", 0.3384, 0, 0.2039], ["Ni", "4i", 0.259, 0, 0.5705]], "relaxed_in": "r²SCAN+rVV10", "starting_structure": "a calculated one from the Alexandria database"}, "values": {"sites": {"Sr1": {"Vzz_1e21_V_per_m2": -5.1, "asymmetry": 0.57, "isotope": "87Sr", "quadrupole_coupling_size_MHz": 37.6, "highest_NQR_line_MHz": 6.1}, "Sr2": {"Vzz_1e21_V_per_m2": -4.08, "asymmetry": 0.73, "isotope": "87Sr", "quadrupole_coupling_size_MHz": 30.1, "highest_NQR_line_MHz": 4.79}, "Ni": {"Vzz_1e21_V_per_m2": -1.62, "asymmetry": 0.42, "Vzz_axis": "at 89° to its shortest bond (to Ni)", "isotope": "61Ni", "quadrupole_coupling_size_MHz": 6.36, "highest_NQR_line_MHz": 3.27}}}, "ground_state": {"method": "r²SCAN+rVV10", "program": "our DFT code", "energy_above_hull_meV_per_atom": 34, "magnetic_order": "antiferromagnetic", "kind_of_order_is_decided_in_this_method": false}, "notes_on_the_results": {"notes": ["By Löwdin's projections, Ni's d orbitals hold 8.92 electrons, and dxy + dx²−y² − (dxz + dyz)/2 − dz² is −0.17, with z along the axis of Vzz. These counts move charge from anions to cations, so they compare only between sites with like neighbours, and to about 0.03 electron. A positive imbalance makes Vzz more positive, but uneven p orbitals, which aren't counted, often outweigh it.", "At Sr1 and Sr2, a coarser mesh of k-points may change the gradient by up to a quarter, or by 0.04 × 10²¹ V/m² where it is small.", "The remaining notes are on the crystal's structure and ground state.", "The magnetic order is undecided, since the lowest states are too close to rank with confidence. DFT often gives a metal weak moments that the real one lacks, so this one's may not be real."]}, "run_times": {"this_property": ["Our DFT code, r²SCAN+rVV10 single point with electric field gradients, 2 runs (12 atoms, spin-polarised): 11 min (225 k-points) and 26 min (480 k-points) on 16 vCPUs (AMD EPYC).", "Our DFT code, r²SCAN+rVV10 single point (12 atoms, 288 k-points, spin-polarised): 10 min on 16 vCPUs (AMD EPYC).", "Together these used 12 vCPU-hours."]}}